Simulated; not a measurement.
{"material": "amorphous Zn₀.₆Si₀.₄O₁.₄ on GaN", "family": "amorphous insulators on GaN and silicon carbide", "design": {"channel": "GaN", "host": "Zn", "guest": "Si", "share": 0.4, "nitrogen": 0}, "what": "one periodic stack of amorphous Zn₀.₆Si₀.₄O₁.₄ and GaN(0001), with two interfaces", "formula": "Ga120Zn33H18N120O86Si22", "method": "Quenched from the melt with the learned potential PET-MAD, and partly relaxed in r²SCAN with the channel's inner planes held. The barriers use this stack's line-up, HSE06 edges for the channel, and dielectric-dependent PBE0 edges for the vibrating glass. The channel is two mirrored halves, whose backs are capped with hydrogen and face each other across a gap.", "check_against_measurements": {"summary": "Barriers for holes were compared with 18 photoemission values from three groups, mostly of simple oxides on GaN. A change of insulator within one group's values was 0.63 eV off, against 1.03 eV for predicting no change, but among the metal oxides alone it was hardly better than predicting no change. Barriers for electrons failed the same check (1.6 eV off, no better than no change), and oxynitrides, the interface's own dipole and the other properties are unchecked.", "properties": {"barrier for holes": {"bar": "missed, with an error in a change of 0.63 eV, where 0.5 was allowed and predicting no change gives 1.03", "least_change_taken_as_resolved": "0.65 eV"}}, "failed": {"barrier for electrons": "an error in a change of 1.63 eV, against a bar of 0.50 and 1.60 for predicting no change"}}, "known_limit": "Against 12 measured cases on GaN and SiC, ten of this method's conduction edges were within about 0.8 eV, as often high as low. MgO's was about 3 eV too low, and that of an oxide of Al and Ti 1.5 eV too high. So a change in the barrier for electrons between insulators was no better than predicting none.", "caveats": ["By our own rule, a cell is partly crystallised if its cations' strongest Bragg peak is over half a perfect crystal's. Glassy ones have 0.15 to 0.4 of it, and some lie between.", "The hybrid's gaps of these glasses can miss those of real films by about 2 eV either way. Silica's is 9.9 eV against a measured 8.9 (Afanas'ev and Stesmans, 2000), and MgO's barriers on GaN are 2.3 eV for holes and 0.1 for electrons, against a measured 1.2 and 2.8 (Supardan and colleagues, 2019)."], "against_photoemission": "This very pair wasn't compared. In the check's ZnO on GaN, the barrier for holes is 0.71 eV below one group's measured value. This design may miss by another amount.", "quench_ps": 13.8, "partly_crystallised": false, "strongest_bragg_peak_of_the_cations": 0.193, "barriers_ev": {"electrons": 2.039, "holes": 0.695}, "r2scan_gap_at_one_k_point_ev": 1.272, "largest_force_left_ev_angstrom": 0.05, "structure_from_learned_potential": {"lattice_angstrom": [[9.567, 5.524, 0.0], [-9.567, 5.524, 0.0], [0.0, 0.0, 49.526]], "sites_fractional": [["Ga", 0.9989, 0.4989, 0.5644], ["Ga", 0.1645, 0.8318, 0.5656], ["Ga", 0.0006, 0.0006, 0.5676], ["Ga", 0.1664, 0.3332, 0.5673], ["Ga", 0.3313, 0.6682, 0.5652], ["Ga", 0.3324, 0.1673, 0.5665], ["Ga", 0.5002, 0.5026, 0.5643], ["Ga", 0.6675, 0.836, 0.5639], ["Ga", 0.4995, 0.0041, 0.5676], ["Ga", 0.6632, 0.3316, 0.5671], ["Ga", 0.8299, 0.6664, 0.5652], ["Ga", 0.8339, 0.1684, 0.5658], ["N", 0.1652, 0.6672, 0.5523], ["N", 0.3299, 0.9991, 0.5537], ["N", 0.166, 0.1669, 0.5542], ["N", 0.3314, 0.5008, 0.5536], ["N", 0.4987, 0.8364, 0.5543], ["N", 0.4976, 0.3345, 0.5533], ["N", 0.6659, 0.6679, 0.5518], ["N", 0.8361, 0.0017, 0.5533], ["N", 0.6668, 0.1673, 0.5534], ["N", 0.8304, 0.4988, 0.5542], ["N", 0.9985, 0.8333, 0.5539], ["N", 0.002, 0.3342, 0.5531], ["Ga", 0.1665, 0.667, 0.5133], ["Ga", 0.3331, 1.0, 0.5142], ["Ga", 0.1667, 0.1667, 0.5145], ["Ga", 0.3326, 0.4996, 0.514], ["Ga", 0.4997, 0.8344, 0.5141], ["Ga", 0.4997, 0.3331, 0.5139], ["Ga", 0.6666, 0.6667, 0.5131], ["Ga", 0.8346, 0.0007, 0.5139], ["Ga", 0.6667, 0.1667, 0.5142], ["Ga", 0.8323, 0.4993, 0.5141], ["Ga", 0.0, 0.8339, 0.5141], ["Ga", 0.0005, 0.3331, 0.5138], ["N", 0.0, 0.5, 0.5012], ["N", 0.1667, 0.8333, 0.5012], ["N", 0.0, 0.0, 0.5012], ["N", 0.1667, 0.3333, 0.5012], ["N", 0.3333, 0.6667, 0.5012], ["N", 0.3333, 0.1667, 0.5012], ["N", 0.5, 0.5, 0.5012], ["N", 0.6667, 0.8333, 0.5012], ["N", 0.5, 0.0, 0.5012], ["N", 0.6667, 0.3333, 0.5012], ["N", 0.8333, 0.6667, 0.5012], ["N", 0.8333, 0.1667, 0.5012], ["Ga", 0.0, 0.5, 0.4616], ["Ga", 0.1667, 0.8333, 0.4616], ["Ga", 0.0, 0.0, 0.4616], ["Ga", 0.1667, 0.3333, 0.4616], ["Ga", 0.3333, 0.6667, 0.4616], ["Ga", 0.3333, 0.1667, 0.4616], ["Ga", 0.5, 0.5, 0.4616], ["Ga", 0.6667, 0.8333, 0.4616], ["Ga", 0.5, 0.0, 0.4616], ["Ga", 0.6667, 0.3333, 0.4616], ["Ga", 0.8333, 0.6667, 0.4616], ["Ga", 0.8333, 0.1667, 0.4616], ["N", 0.1667, 0.6667, 0.4487], ["N", 0.3333, 1.0, 0.4487], ["N", 0.1667, 0.1667, 0.4487], ["N", 0.3333, 0.5, 0.4487], ["N", 0.5, 0.8333, 0.4487], ["N", 0.5, 0.3333, 0.4487], ["N", 0.6667, 0.6667, 0.4487], ["N", 0.8333, 1.0, 0.4487], ["N", 0.6667, 0.1667, 0.4487], ["N", 0.8333, 0.5, 0.4487], ["N", 0.0, 0.8333, 0.4487], ["N", 1.0, 0.3333, 0.4487], ["Ga", 0.1667, 0.6667, 0.4092], ["Ga", 0.3333, 1.0, 0.4092], ["Ga", 0.1667, 0.1667, 0.4092], ["Ga", 0.3333, 0.5, 0.4092], ["Ga", 0.5, 0.8333, 0.4092], ["Ga", 0.5, 0.3333, 0.4092], ["Ga", 0.6667, 0.6667, 0.4092], ["Ga", 0.8333, 1.0, 0.4092], ["Ga", 0.6667, 0.1667, 0.4092], ["Ga", 0.8333, 0.5, 0.4092], ["Ga", 0.0, 0.8333, 0.4092], ["Ga", 1.0, 0.3333, 0.4092], ["N", 0.0, 0.5, 0.3963], ["N", 0.1667, 0.8333, 0.3963], ["N", 0.0, 0.0, 0.3963], ["N", 0.1667, 0.3333, 0.3963], ["N", 0.3333, 0.6667, 0.3963], ["N", 0.3333, 0.1667, 0.3963], ["N", 0.5, 0.5, 0.3963], ["N", 0.6667, 0.8333, 0.3963], ["N", 0.5, 0.0, 0.3963], ["N", 0.6667, 0.3333, 0.3963], ["N", 0.8333, 0.6667, 0.3963], ["N", 0.8333, 0.1667, 0.3963], ["Ga", 0.0, 0.5, 0.3568], ["Ga", 0.1667, 0.8333, 0.3568], ["Ga", 0.0, 0.0, 0.3568], ["Ga", 0.1667, 0.3333, 0.3568], ["Ga", 0.3333, 0.6667, 0.3568], ["Ga", 0.3333, 0.1667, 0.3568], ["Ga", 0.5, 0.5, 0.3568], ["Ga", 0.6667, 0.8333, 0.3568], ["Ga", 0.5, 0.0, 0.3568], ["Ga", 0.6667, 0.3333, 0.3568], ["Ga", 0.8333, 0.6667, 0.3568], ["Ga", 0.8333, 0.1667, 0.3568], ["N", 0.1667, 0.6667, 0.3438], ["N", 0.3333, 1.0, 0.3438], ["N", 0.1667, 0.1667, 0.3438], ["N", 0.3333, 0.5, 0.3438], ["N", 0.5, 0.8333, 0.3438], ["N", 0.5, 0.3333, 0.3438], ["N", 0.6667, 0.6667, 0.3438], ["N", 0.8333, 1.0, 0.3438], ["N", 0.6667, 0.1667, 0.3438], ["N", 0.8333, 0.5, 0.3438], ["N", 0.0, 0.8333, 0.3438], ["N", 1.0, 0.3333, 0.3438], ["H", 0.3333, 1.0, 0.3232], ["H", 0.1667, 0.1667, 0.3232], ["H", 0.3333, 0.5, 0.3232], ["H", 0.5, 0.8333, 0.3232], ["H", 0.6667, 0.6667, 0.3232], ["H", 0.6667, 0.1667, 0.3232], ["H", 0.8333, 0.5, 0.3232], ["H", 0.0, 0.8333, 0.3232], ["H", 1.0, 0.3333, 0.3232], ["Ga", 0.0047, 0.494, 0.999], ["Ga", 0.1662, 0.8339, 0.9997], ["Ga", 0.9989, 0.9986, 0.0009], ["Ga", 0.1691, 0.3307, 0.0043], ["Ga", 0.3345, 0.6662, 0.9998], ["Ga", 0.3384, 0.1689, 0.0018], ["Ga", 0.5047, 0.5039, 0.0007], ["Ga", 0.6708, 0.8332, 0.9989], ["Ga", 0.4983, 0.9972, 0.0007], ["Ga", 0.6672, 0.3311, 0.9992], ["Ga", 0.8431, 0.6623, 0.9982], ["Ga", 0.8292, 0.161, 0.9995], ["N", 0.1663, 0.6658, 0.0119], ["N", 0.3315, 0.998, 0.0133], ["N", 0.1686, 0.163, 0.014], ["N", 0.3373, 0.5027, 0.0139], ["N", 0.5019, 0.8295, 0.0124], ["N", 0.5042, 0.3361, 0.0133], ["N", 0.6773, 0.6693, 0.0118], ["N", 0.8325, 0.9983, 0.0132], ["N", 0.6647, 0.1643, 0.013], ["N", 0.838, 0.4947, 0.0121], ["N", 0.0007, 0.8323, 0.0128], ["N", 0.9975, 0.327, 0.0135], ["Ga", 0.1663, 0.6664, 0.052], ["Ga", 0.3329, 0.9994, 0.0526], ["Ga", 0.1668, 0.1654, 0.0532], ["Ga", 0.3349, 0.5014, 0.053], ["Ga", 0.5006, 0.8326, 0.0521], ["Ga", 0.5012, 0.334, 0.0526], ["Ga", 0.6691, 0.6678, 0.0517], ["Ga", 0.8329, 0.9999, 0.0524], ["Ga", 0.6666, 0.1668, 0.0523], ["Ga", 0.8339, 0.4992, 0.0518], ["Ga", 0.9998, 0.8328, 0.0522], ["Ga", 0.9985, 0.3324, 0.0527], ["N", 0.0, 0.5, 0.0654], ["N", 0.1667, 0.8333, 0.0654], ["N", 0.0, 0.0, 0.0654], ["N", 0.1667, 0.3333, 0.0654], ["N", 0.3333, 0.6667, 0.0654], ["N", 0.3333, 0.1667, 0.0654], ["N", 0.5, 0.5, 0.0654], ["N", 0.6667, 0.8333, 0.0654], ["N", 0.5, 0.0, 0.0654], ["N", 0.6667, 0.3333, 0.0654], ["N", 0.8333, 0.6667, 0.0654], ["N", 0.8333, 0.1667, 0.0654], ["Ga", 0.0, 0.5, 0.1049], ["Ga", 0.1667, 0.8333, 0.1049], ["Ga", 0.0, 0.0, 0.1049], ["Ga", 0.1667, 0.3333, 0.1049], ["Ga", 0.3333, 0.6667, 0.1049], ["Ga", 0.3333, 0.1667, 0.1049], ["Ga", 0.5, 0.5, 0.1049], ["Ga", 0.6667, 0.8333, 0.1049], ["Ga", 0.5, 0.0, 0.1049], ["Ga", 0.6667, 0.3333, 0.1049], ["Ga", 0.8333, 0.6667, 0.1049], ["Ga", 0.8333, 0.1667, 0.1049], ["N", 0.1667, 0.6667, 0.1178], ["N", 0.3333, 1.0, 0.1178], ["N", 0.1667, 0.1667, 0.1178], ["N", 0.3333, 0.5, 0.1178], ["N", 0.5, 0.8333, 0.1178], ["N", 0.5, 0.3333, 0.1178], ["N", 0.6667, 0.6667, 0.1178], ["N", 0.8333, 1.0, 0.1178], ["N", 0.6667, 0.1667, 0.1178], ["N", 0.8333, 0.5, 0.1178], ["N", 0.0, 0.8333, 0.1178], ["N", 1.0, 0.3333, 0.1178], ["Ga", 0.1667, 0.6667, 0.1573], ["Ga", 0.3333, 1.0, 0.1573], ["Ga", 0.1667, 0.1667, 0.1573], ["Ga", 0.3333, 0.5, 0.1573], ["Ga", 0.5, 0.8333, 0.1573], ["Ga", 0.5, 0.3333, 0.1573], ["Ga", 0.6667, 0.6667, 0.1573], ["Ga", 0.8333, 1.0, 0.1573], ["Ga", 0.6667, 0.1667, 0.1573], ["Ga", 0.8333, 0.5, 0.1573], ["Ga", 0.0, 0.8333, 0.1573], ["Ga", 1.0, 0.3333, 0.1573], ["N", 0.0, 0.5, 0.1702], ["N", 0.1667, 0.8333, 0.1702], ["N", 0.0, 0.0, 0.1702], ["N", 0.1667, 0.3333, 0.1702], ["N", 0.3333, 0.6667, 0.1702], ["N", 0.3333, 0.1667, 0.1702], ["N", 0.5, 0.5, 0.1702], ["N", 0.6667, 0.8333, 0.1702], ["N", 0.5, 0.0, 0.1702], ["N", 0.6667, 0.3333, 0.1702], ["N", 0.8333, 0.6667, 0.1702], ["N", 0.8333, 0.1667, 0.1702], ["Ga", 0.0, 0.5, 0.2098], ["Ga", 0.1667, 0.8333, 0.2098], ["Ga", 0.0, 0.0, 0.2098], ["Ga", 0.1667, 0.3333, 0.2098], ["Ga", 0.3333, 0.6667, 0.2098], ["Ga", 0.3333, 0.1667, 0.2098], ["Ga", 0.5, 0.5, 0.2098], ["Ga", 0.6667, 0.8333, 0.2098], ["Ga", 0.5, 0.0, 0.2098], ["Ga", 0.6667, 0.3333, 0.2098], ["Ga", 0.8333, 0.6667, 0.2098], ["Ga", 0.8333, 0.1667, 0.2098], ["N", 0.1667, 0.6667, 0.2227], ["N", 0.3333, 1.0, 0.2227], ["N", 0.1667, 0.1667, 0.2227], ["N", 0.3333, 0.5, 0.2227], ["N", 0.5, 0.8333, 0.2227], ["N", 0.5, 0.3333, 0.2227], ["N", 0.6667, 0.6667, 0.2227], ["N", 0.8333, 1.0, 0.2227], ["N", 0.6667, 0.1667, 0.2227], ["N", 0.8333, 0.5, 0.2227], ["N", 0.0, 0.8333, 0.2227], ["N", 1.0, 0.3333, 0.2227], ["H", 0.3333, 1.0, 0.2433], ["H", 0.1667, 0.1667, 0.2433], ["H", 0.3333, 0.5, 0.2433], ["H", 0.5, 0.8333, 0.2433], ["H", 0.6667, 0.6667, 0.2433], ["H", 0.6667, 0.1667, 0.2433], ["H", 0.8333, 0.5, 0.2433], ["H", 0.0, 0.8333, 0.2433], ["H", 1.0, 0.3333, 0.2433], ["O", 0.4834, 0.8436, 0.9122], ["O", 0.1881, 0.3409, 0.9671], ["Zn", 0.0898, 0.3025, 0.7346], ["O", 0.7069, 0.7209, 0.908], ["Si", 0.4926, 0.1705, 0.6152], ["O", 0.8549, 0.1715, 0.6022], ["O", 0.6234, 0.8575, 0.8518], ["Si", 0.6662, 0.6821, 0.6134], ["O", 0.6885, 0.4868, 0.7908], ["O", 0.8234, 0.446, 0.8284], ["O", 0.0498, 0.0765, 0.8291], ["O", 0.7809, 0.181, 0.8636], ["Si", 0.1849, 0.4707, 0.9522], ["O", 0.543, 0.7712, 0.7223], ["O", 0.024, 0.3665, 0.6585], ["Si", 0.0869, 0.5806, 0.7215], ["Si", 0.487, 0.7434, 0.8362], ["O", 0.1741, 0.5719, 0.6956], ["Zn", 0.1177, 0.5861, 0.7748], ["O", 0.947, 0.1355, 0.711], ["Zn", 0.6154, 0.3005, 0.8209], ["Si", 0.5365, 0.9033, 0.7372], ["Zn", 0.8624, 0.0213, 0.9436], ["O", 0.517, 0.552, 0.6015], ["O", 0.323, 0.1065, 0.7583], ["Zn", 0.8096, 0.1704, 0.7883], ["Zn", 0.6028, 0.9609, 0.9441], ["O", 0.5211, 0.515, 0.964], ["Zn", 0.6013, 0.0385, 0.8397], ["Zn", 0.9498, 0.8842, 0.8342], ["Zn", 0.6185, 0.6692, 0.9417], ["Si", 0.0978, 0.2175, 0.8129], ["Zn", 0.1684, 0.1608, 0.9505], ["O", 0.0123, 0.9973, 0.6054], ["O", 0.6428, 0.6129, 0.7477], ["O", 0.3445, 0.1676, 0.6046], ["O", 0.0307, 0.4526, 0.9614], ["O", 0.5438, 0.3461, 0.8541], ["O", 0.4871, 0.0306, 0.6036], ["Zn", 0.9078, 0.3377, 0.8393], ["Si", 0.5102, 0.2765, 0.6725], ["Zn", 0.624, 0.4523, 0.8842], ["O", 0.9442, 0.7866, 0.6585], ["Si", 0.6726, 0.7392, 0.727], ["Zn", 0.18, 0.1641, 0.6245], ["Si", 0.8503, 0.5684, 0.806], ["O", 0.3481, 0.1811, 0.964], ["O", 0.4954, 0.1732, 0.6477], ["O", 0.6893, 0.0407, 0.7315], ["Zn", 0.9923, 0.8233, 0.6225], ["Si", 0.7734, 0.1708, 0.8959], ["O", 0.1604, 0.8435, 0.9612], ["Si", 0.4664, 0.9713, 0.8968], ["Zn", 0.8084, 0.8422, 0.6689], ["O", 0.1788, 0.3347, 0.6052], ["Si", 0.8551, 0.7346, 0.8969], ["O", 0.2984, 0.6588, 0.6028], ["O", 0.0223, 0.506, 0.6021], ["O", 0.9125, 0.1428, 0.7614], ["O", 0.8696, 0.3248, 0.9096], ["O", 0.8856, 0.8401, 0.8721], ["O", 0.8056, 0.8865, 0.737], ["O", 0.2911, 0.389, 0.8763], ["Zn", 0.9954, 0.3289, 0.6204], ["Zn", 0.9813, 0.5135, 0.894], ["Zn", 0.2958, 0.7547, 0.9292], ["O", 0.8005, 0.1431, 0.9622], ["O", 0.5222, 0.8578, 0.7688], ["O", 0.3272, 0.9493, 0.9124], ["O", 0.1482, 0.6403, 0.6462], ["O", 0.1761, 0.7142, 0.7403], ["Zn", 0.7715, 0.4509, 0.7135], ["O", 0.4206, 0.822, 0.8177], ["Si", 0.2297, 0.4615, 0.8558], ["O", 0.9559, 0.5922, 0.708], ["O", 0.2239, 0.3587, 0.8302], ["Zn", 0.5171, 0.3532, 0.9475], ["Zn", 0.6379, 0.5508, 0.6716], ["O", 0.4632, 0.9685, 0.9647], ["Si", 0.3325, 0.222, 0.7801], ["O", 0.0881, 0.6519, 0.9234], ["O", 0.8041, 0.6753, 0.6025], ["O", 0.6691, 0.3326, 0.9618], ["Zn", 0.3394, 0.0214, 0.9472], ["Zn", 0.9853, 0.1697, 0.6731], ["Si", 0.3056, 0.3673, 0.9081], ["O", 0.5222, 0.6811, 0.8087], ["O", 0.4397, 0.3767, 0.7673], ["O", 0.2407, 0.4645, 0.9218], ["O", 0.6251, 0.3104, 0.603], ["O", 0.9809, 0.2654, 0.8109], ["O", 0.6785, 0.8464, 0.9607], ["Zn", 0.2963, 0.3713, 0.6798], ["Zn", 0.3696, 0.3026, 0.8404], ["O", 0.1309, 0.9352, 0.712], ["Zn", 0.2402, 0.9106, 0.7388], ["O", 0.613, 0.1137, 0.9082], ["O", 0.421, 0.1867, 0.698], ["O", 0.6742, 0.3914, 0.6799], ["O", 0.8303, 0.0111, 0.657], ["Si", 0.4312, 0.7363, 0.7905], ["O", 0.9561, 0.5813, 0.783], ["O", 0.4738, 0.4172, 0.9126], ["O", 0.4359, 0.9645, 0.7296], ["O", 0.8791, 0.7113, 0.8192], ["O", 0.2095, 0.2077, 0.915], ["O", 0.2997, 0.6312, 0.9621], ["O", 0.183, 0.2192, 0.7853], ["O", 0.6399, 0.3678, 0.7416], ["O", 0.1619, 0.181, 0.6621], ["O", 0.8258, 0.5745, 0.8913], ["O", 0.6831, 0.8296, 0.6014], ["Si", 0.0257, 0.7344, 0.9422], ["O", 0.7178, 0.7003, 0.6984], ["O", 0.1341, 0.783, 0.6033], ["O", 0.2991, 0.5197, 0.6569], ["O", 0.666, 0.1594, 0.8094], ["O", 0.399, 0.2157, 0.809], ["O", 0.362, 0.6184, 0.8534], ["O", 0.0013, 0.0128, 0.9639], ["O", 0.6572, 0.6857, 0.6452], ["Si", 0.8402, 0.0491, 0.7349], ["Zn", 0.8263, 0.3223, 0.9478], ["Zn", 0.733, 0.8821, 0.8828], ["O", 0.4598, 0.3859, 0.6621], ["O", 0.8081, 0.0484, 0.907], ["Si", 0.1572, 0.5216, 0.6649], ["Si", 0.6057, 0.4657, 0.7624], ["Zn", 0.4848, 0.1684, 0.7335], ["Zn", 0.2084, 0.1237, 0.703], ["Zn", 0.3424, 0.507, 0.6204], ["O", 0.0378, 0.4421, 0.7397], ["O", 0.9763, 0.8094, 0.92], ["O", 0.29, 0.607, 0.7807], ["O", 0.0849, 0.4582, 0.8632], ["Si", 0.1544, 0.6526, 0.6138], ["O", 0.2366, 0.3024, 0.7149], ["Zn", 0.016, 0.7786, 0.6919], ["O", 0.4579, 0.9762, 0.8653], ["O", 0.8963, 0.6471, 0.9628], ["Zn", 0.8269, 0.006, 0.6197]]}, "structure_after_r2scan": {"lattice_angstrom": [[9.567, 5.524, 0.0], [-9.567, 5.524, 0.0], [0.0, 0.0, 49.526]], "sites_fractional": [["Ga", 0.9985, 0.499, 0.5647], ["Ga", 0.1636, 0.8318, 0.5659], ["Ga", 0.0002, 0.0004, 0.568], ["Ga", 0.1661, 0.3336, 0.5677], ["Ga", 0.3306, 0.6684, 0.5657], ["Ga", 0.3316, 0.1674, 0.5669], ["Ga", 0.4994, 0.5027, 0.5648], ["Ga", 0.6669, 0.836, 0.5644], ["Ga", 0.4986, 0.0045, 0.568], ["Ga", 0.6622, 0.3314, 0.5675], ["Ga", 0.829, 0.6664, 0.5658], ["Ga", 0.8337, 0.1687, 0.5662], ["N", 0.1647, 0.6675, 0.5524], ["N", 0.3291, 0.9992, 0.5538], ["N", 0.1656, 0.1672, 0.5543], ["N", 0.3311, 0.5014, 0.5537], ["N", 0.4982, 0.8368, 0.5545], ["N", 0.4969, 0.3348, 0.5534], ["N", 0.6652, 0.668, 0.552], ["N", 0.8354, 0.0017, 0.5535], ["N", 0.6664, 0.1675, 0.5535], ["N", 0.8298, 0.4989, 0.5544], ["N", 0.9976, 0.8329, 0.554], ["N", 0.0017, 0.3346, 0.5532], ["Ga", 0.1665, 0.6671, 0.5135], ["Ga", 0.333, 0.0, 0.5144], ["Ga", 0.1666, 0.1668, 0.5147], ["Ga", 0.3325, 0.4997, 0.5142], ["Ga", 0.4996, 0.8345, 0.5144], ["Ga", 0.4996, 0.3332, 0.5142], ["Ga", 0.6666, 0.6667, 0.5133], ["Ga", 0.8346, 0.0008, 0.5142], ["Ga", 0.6666, 0.1667, 0.5144], ["Ga", 0.8322, 0.4994, 0.5144], ["Ga", 0.9999, 0.8338, 0.5144], ["Ga", 0.0006, 0.3331, 0.5141], ["N", 0.0, 0.5, 0.5012], ["N", 0.1667, 0.8333, 0.5012], ["N", 0.0, 0.0, 0.5012], ["N", 0.1667, 0.3333, 0.5012], ["N", 0.3333, 0.6667, 0.5012], ["N", 0.3333, 0.1667, 0.5012], ["N", 0.5, 0.5, 0.5012], ["N", 0.6667, 0.8333, 0.5012], ["N", 0.5, 0.0, 0.5012], ["N", 0.6667, 0.3333, 0.5012], ["N", 0.8333, 0.6667, 0.5012], ["N", 0.8333, 0.1667, 0.5012], ["Ga", 0.0, 0.5, 0.4616], ["Ga", 0.1667, 0.8333, 0.4616], ["Ga", 0.0, 0.0, 0.4616], ["Ga", 0.1667, 0.3333, 0.4616], ["Ga", 0.3333, 0.6667, 0.4616], ["Ga", 0.3333, 0.1667, 0.4616], ["Ga", 0.5, 0.5, 0.4616], ["Ga", 0.6667, 0.8333, 0.4616], ["Ga", 0.5, 0.0, 0.4616], ["Ga", 0.6667, 0.3333, 0.4616], ["Ga", 0.8333, 0.6667, 0.4616], ["Ga", 0.8333, 0.1667, 0.4616], ["N", 0.1667, 0.6667, 0.4487], ["N", 0.3333, 1.0, 0.4487], ["N", 0.1667, 0.1667, 0.4487], ["N", 0.3333, 0.5, 0.4487], ["N", 0.5, 0.8333, 0.4487], ["N", 0.5, 0.3333, 0.4487], ["N", 0.6667, 0.6667, 0.4487], ["N", 0.8333, 1.0, 0.4487], ["N", 0.6667, 0.1667, 0.4487], ["N", 0.8333, 0.5, 0.4487], ["N", 0.0, 0.8333, 0.4487], ["N", 1.0, 0.3333, 0.4487], ["Ga", 0.1667, 0.6667, 0.4092], ["Ga", 0.3333, 1.0, 0.4092], ["Ga", 0.1667, 0.1667, 0.4092], ["Ga", 0.3333, 0.5, 0.4092], ["Ga", 0.5, 0.8333, 0.4092], ["Ga", 0.5, 0.3333, 0.4092], ["Ga", 0.6667, 0.6667, 0.4092], ["Ga", 0.8333, 1.0, 0.4092], ["Ga", 0.6667, 0.1667, 0.4092], ["Ga", 0.8333, 0.5, 0.4092], ["Ga", 0.0, 0.8333, 0.4092], ["Ga", 1.0, 0.3333, 0.4092], ["N", 0.0, 0.5, 0.3963], ["N", 0.1667, 0.8333, 0.3963], ["N", 0.0, 0.0, 0.3963], ["N", 0.1667, 0.3333, 0.3963], ["N", 0.3333, 0.6667, 0.3963], ["N", 0.3333, 0.1667, 0.3963], ["N", 0.5, 0.5, 0.3963], ["N", 0.6667, 0.8333, 0.3963], ["N", 0.5, 0.0, 0.3963], ["N", 0.6667, 0.3333, 0.3963], ["N", 0.8333, 0.6667, 0.3963], ["N", 0.8333, 0.1667, 0.3963], ["Ga", 0.0, 0.5, 0.3568], ["Ga", 0.1667, 0.8333, 0.3568], ["Ga", 0.0, 0.0, 0.3568], ["Ga", 0.1667, 0.3333, 0.3568], ["Ga", 0.3333, 0.6667, 0.3568], ["Ga", 0.3333, 0.1667, 0.3568], ["Ga", 0.5, 0.5, 0.3568], ["Ga", 0.6667, 0.8333, 0.3568], ["Ga", 0.5, 0.0, 0.3568], ["Ga", 0.6667, 0.3333, 0.3568], ["Ga", 0.8333, 0.6667, 0.3568], ["Ga", 0.8333, 0.1667, 0.3568], ["N", 0.1667, 0.6667, 0.3438], ["N", 0.3333, 1.0, 0.3438], ["N", 0.1667, 0.1667, 0.3438], ["N", 0.3333, 0.5, 0.3438], ["N", 0.5, 0.8333, 0.3438], ["N", 0.5, 0.3333, 0.3438], ["N", 0.6667, 0.6667, 0.3438], ["N", 0.8333, 1.0, 0.3438], ["N", 0.6667, 0.1667, 0.3438], ["N", 0.8333, 0.5, 0.3438], ["N", 0.0, 0.8333, 0.3438], ["N", 1.0, 0.3333, 0.3438], ["H", 0.3333, 1.0, 0.3232], ["H", 0.1667, 0.1667, 0.3232], ["H", 0.3333, 0.5, 0.3232], ["H", 0.5, 0.8333, 0.3232], ["H", 0.6667, 0.6667, 0.3232], ["H", 0.6667, 0.1667, 0.3232], ["H", 0.8333, 0.5, 0.3232], ["H", 0.0, 0.8333, 0.3232], ["H", 1.0, 0.3333, 0.3232], ["Ga", 0.0043, 0.4949, 0.9991], ["Ga", 0.1664, 0.8343, 0.9997], ["Ga", 0.9995, 0.9998, 0.0006], ["Ga", 0.1691, 0.3317, 0.004], ["Ga", 0.3342, 0.6669, 0.9999], ["Ga", 0.3383, 0.17, 0.0015], ["Ga", 0.5053, 0.5053, 0.0006], ["Ga", 0.671, 0.8342, 0.9987], ["Ga", 0.4989, 0.9981, 0.0008], ["Ga", 0.6666, 0.332, 0.999], ["Ga", 0.8434, 0.6633, 0.9981], ["Ga", 0.8297, 0.1621, 0.9996], ["N", 0.1663, 0.6665, 0.0121], ["N", 0.3318, 0.9992, 0.0133], ["N", 0.1689, 0.1644, 0.0139], ["N", 0.3374, 0.5033, 0.0139], ["N", 0.5021, 0.8301, 0.0125], ["N", 0.5041, 0.337, 0.0133], ["N", 0.678, 0.6706, 0.0118], ["N", 0.833, 0.9992, 0.0132], ["N", 0.6653, 0.1657, 0.0131], ["N", 0.8378, 0.4957, 0.0122], ["N", 0.0011, 0.8333, 0.0127], ["N", 0.9981, 0.3281, 0.0136], ["Ga", 0.1663, 0.6665, 0.052], ["Ga", 0.3328, 0.9996, 0.0525], ["Ga", 0.1668, 0.1656, 0.053], ["Ga", 0.3348, 0.5014, 0.0529], ["Ga", 0.5006, 0.8327, 0.052], ["Ga", 0.5012, 0.3342, 0.0525], ["Ga", 0.6694, 0.6681, 0.0516], ["Ga", 0.8329, 1.0, 0.0523], ["Ga", 0.6667, 0.167, 0.0522], ["Ga", 0.8338, 0.4994, 0.0517], ["Ga", 0.9997, 0.8329, 0.0521], ["Ga", 0.9985, 0.3325, 0.0527], ["N", 0.0, 0.5, 0.0654], ["N", 0.1667, 0.8333, 0.0654], ["N", 0.0, 0.0, 0.0654], ["N", 0.1667, 0.3333, 0.0654], ["N", 0.3333, 0.6667, 0.0654], ["N", 0.3333, 0.1667, 0.0654], ["N", 0.5, 0.5, 0.0654], ["N", 0.6667, 0.8333, 0.0654], ["N", 0.5, 0.0, 0.0654], ["N", 0.6667, 0.3333, 0.0654], ["N", 0.8333, 0.6667, 0.0654], ["N", 0.8333, 0.1667, 0.0654], ["Ga", 0.0, 0.5, 0.1049], ["Ga", 0.1667, 0.8333, 0.1049], ["Ga", 0.0, 0.0, 0.1049], ["Ga", 0.1667, 0.3333, 0.1049], ["Ga", 0.3333, 0.6667, 0.1049], ["Ga", 0.3333, 0.1667, 0.1049], ["Ga", 0.5, 0.5, 0.1049], ["Ga", 0.6667, 0.8333, 0.1049], ["Ga", 0.5, 0.0, 0.1049], ["Ga", 0.6667, 0.3333, 0.1049], ["Ga", 0.8333, 0.6667, 0.1049], ["Ga", 0.8333, 0.1667, 0.1049], ["N", 0.1667, 0.6667, 0.1178], ["N", 0.3333, 1.0, 0.1178], ["N", 0.1667, 0.1667, 0.1178], ["N", 0.3333, 0.5, 0.1178], ["N", 0.5, 0.8333, 0.1178], ["N", 0.5, 0.3333, 0.1178], ["N", 0.6667, 0.6667, 0.1178], ["N", 0.8333, 1.0, 0.1178], ["N", 0.6667, 0.1667, 0.1178], ["N", 0.8333, 0.5, 0.1178], ["N", 0.0, 0.8333, 0.1178], ["N", 1.0, 0.3333, 0.1178], ["Ga", 0.1667, 0.6667, 0.1573], ["Ga", 0.3333, 1.0, 0.1573], ["Ga", 0.1667, 0.1667, 0.1573], ["Ga", 0.3333, 0.5, 0.1573], ["Ga", 0.5, 0.8333, 0.1573], ["Ga", 0.5, 0.3333, 0.1573], ["Ga", 0.6667, 0.6667, 0.1573], ["Ga", 0.8333, 1.0, 0.1573], ["Ga", 0.6667, 0.1667, 0.1573], ["Ga", 0.8333, 0.5, 0.1573], ["Ga", 0.0, 0.8333, 0.1573], ["Ga", 1.0, 0.3333, 0.1573], ["N", 0.0, 0.5, 0.1702], ["N", 0.1667, 0.8333, 0.1702], ["N", 0.0, 0.0, 0.1702], ["N", 0.1667, 0.3333, 0.1702], ["N", 0.3333, 0.6667, 0.1702], ["N", 0.3333, 0.1667, 0.1702], ["N", 0.5, 0.5, 0.1702], ["N", 0.6667, 0.8333, 0.1702], ["N", 0.5, 0.0, 0.1702], ["N", 0.6667, 0.3333, 0.1702], ["N", 0.8333, 0.6667, 0.1702], ["N", 0.8333, 0.1667, 0.1702], ["Ga", 0.0, 0.5, 0.2098], ["Ga", 0.1667, 0.8333, 0.2098], ["Ga", 0.0, 0.0, 0.2098], ["Ga", 0.1667, 0.3333, 0.2098], ["Ga", 0.3333, 0.6667, 0.2098], ["Ga", 0.3333, 0.1667, 0.2098], ["Ga", 0.5, 0.5, 0.2098], ["Ga", 0.6667, 0.8333, 0.2098], ["Ga", 0.5, 0.0, 0.2098], ["Ga", 0.6667, 0.3333, 0.2098], ["Ga", 0.8333, 0.6667, 0.2098], ["Ga", 0.8333, 0.1667, 0.2098], ["N", 0.1667, 0.6667, 0.2227], ["N", 0.3333, 1.0, 0.2227], ["N", 0.1667, 0.1667, 0.2227], ["N", 0.3333, 0.5, 0.2227], ["N", 0.5, 0.8333, 0.2227], ["N", 0.5, 0.3333, 0.2227], ["N", 0.6667, 0.6667, 0.2227], ["N", 0.8333, 1.0, 0.2227], ["N", 0.6667, 0.1667, 0.2227], ["N", 0.8333, 0.5, 0.2227], ["N", 0.0, 0.8333, 0.2227], ["N", 1.0, 0.3333, 0.2227], ["H", 0.3333, 1.0, 0.2433], ["H", 0.1667, 0.1667, 0.2433], ["H", 0.3333, 0.5, 0.2433], ["H", 0.5, 0.8333, 0.2433], ["H", 0.6667, 0.6667, 0.2433], ["H", 0.6667, 0.1667, 0.2433], ["H", 0.8333, 0.5, 0.2433], ["H", 0.0, 0.8333, 0.2433], ["H", 1.0, 0.3333, 0.2433], ["O", 0.4805, 0.8437, 0.9124], ["O", 0.1869, 0.3429, 0.9669], ["Zn", 0.0865, 0.3074, 0.7345], ["O", 0.7126, 0.727, 0.9081], ["Si", 0.4908, 0.1714, 0.6157], ["O", 0.8564, 0.1725, 0.6026], ["O", 0.6171, 0.8561, 0.8539], ["Si", 0.664, 0.6816, 0.6139], ["O", 0.6809, 0.494, 0.792], ["O", 0.8118, 0.4574, 0.8316], ["O", 0.0393, 0.084, 0.8293], ["O", 0.7758, 0.1814, 0.8638], ["Si", 0.1826, 0.473, 0.9523], ["O", 0.5347, 0.775, 0.7238], ["O", 0.0222, 0.3702, 0.659], ["Si", 0.0787, 0.5829, 0.7219], ["Si", 0.4818, 0.7499, 0.8374], ["O", 0.1692, 0.578, 0.6961], ["Zn", 0.1124, 0.5911, 0.7756], ["O", 0.9426, 0.1417, 0.7114], ["Zn", 0.6037, 0.309, 0.8216], ["Si", 0.5339, 0.9105, 0.7384], ["Zn", 0.862, 0.0222, 0.9436], ["O", 0.5147, 0.5522, 0.6018], ["O", 0.3126, 0.1136, 0.7591], ["Zn", 0.8019, 0.181, 0.788], ["Zn", 0.6024, 0.9624, 0.9437], ["O", 0.5239, 0.5183, 0.9642], ["Zn", 0.5929, 0.0439, 0.8393], ["Zn", 0.9525, 0.891, 0.8333], ["Zn", 0.6186, 0.6703, 0.9411], ["Si", 0.0877, 0.2255, 0.813], ["Zn", 0.1692, 0.1636, 0.9494], ["O", 0.0118, 0.9969, 0.6056], ["O", 0.6384, 0.6192, 0.7486], ["O", 0.3429, 0.1684, 0.6049], ["O", 0.029, 0.4543, 0.9619], ["O", 0.5336, 0.355, 0.8547], ["O", 0.4854, 0.0318, 0.6038], ["Zn", 0.8912, 0.3399, 0.8389], ["Si", 0.5052, 0.2765, 0.6732], ["Zn", 0.6287, 0.463, 0.8834], ["O", 0.9391, 0.7895, 0.6594], ["Si", 0.6653, 0.7439, 0.7277], ["Zn", 0.1784, 0.1644, 0.6251], ["Si", 0.8439, 0.5695, 0.8068], ["O", 0.3475, 0.1832, 0.9638], ["O", 0.4924, 0.1743, 0.6482], ["O", 0.6832, 0.0465, 0.7303], ["Zn", 0.9907, 0.8234, 0.6237], ["Si", 0.7727, 0.172, 0.8961], ["O", 0.1608, 0.8434, 0.9615], ["Si", 0.4649, 0.9729, 0.8972], ["Zn", 0.8008, 0.8432, 0.6697], ["O", 0.1795, 0.3365, 0.6054], ["Si", 0.8596, 0.7391, 0.8969], ["O", 0.2971, 0.6603, 0.603], ["O", 0.0222, 0.5068, 0.6022], ["O", 0.9017, 0.1464, 0.7618], ["O", 0.8682, 0.3256, 0.91], ["O", 0.8904, 0.8423, 0.8715], ["O", 0.7991, 0.8921, 0.7371], ["O", 0.2918, 0.4032, 0.8762], ["Zn", 0.9955, 0.3301, 0.6212], ["Zn", 0.9808, 0.5142, 0.8937], ["Zn", 0.2938, 0.7534, 0.9288], ["O", 0.8014, 0.1443, 0.9624], ["O", 0.5368, 0.8742, 0.7703], ["O", 0.3264, 0.9516, 0.913], ["O", 0.1459, 0.643, 0.6463], ["O", 0.1605, 0.717, 0.7409], ["Zn", 0.7636, 0.4494, 0.7152], ["O", 0.4289, 0.8408, 0.8187], ["Si", 0.2209, 0.4691, 0.8562], ["O", 0.9461, 0.5904, 0.708], ["O", 0.2135, 0.3658, 0.8307], ["Zn", 0.516, 0.3562, 0.9467], ["Zn", 0.6337, 0.5512, 0.6727], ["O", 0.465, 0.971, 0.965], ["Si", 0.3232, 0.2305, 0.7807], ["O", 0.0877, 0.6517, 0.9237], ["O", 0.8017, 0.6747, 0.6029], ["O", 0.6669, 0.3338, 0.9618], ["Zn", 0.3398, 0.0225, 0.9476], ["Zn", 0.9809, 0.1709, 0.6737], ["Si", 0.3058, 0.3755, 0.9077], ["O", 0.5146, 0.6859, 0.8099], ["O", 0.4323, 0.3855, 0.7682], ["O", 0.238, 0.4694, 0.9219], ["O", 0.6236, 0.3106, 0.6033], ["O", 0.9721, 0.2743, 0.8109], ["O", 0.6785, 0.8477, 0.9607], ["Zn", 0.2912, 0.3714, 0.6799], ["Zn", 0.3617, 0.3154, 0.8409], ["O", 0.1224, 0.938, 0.7127], ["Zn", 0.2318, 0.9148, 0.7397], ["O", 0.6129, 0.1127, 0.9091], ["O", 0.4144, 0.1855, 0.6984], ["O", 0.668, 0.3912, 0.6812], ["O", 0.8261, 0.0128, 0.6573], ["Si", 0.4357, 0.7532, 0.7913], ["O", 0.9387, 0.553, 0.7845], ["O", 0.4734, 0.4259, 0.9128], ["O", 0.4284, 0.968, 0.7327], ["O", 0.8912, 0.7243, 0.8162], ["O", 0.2086, 0.2149, 0.914], ["O", 0.2981, 0.6324, 0.9625], ["O", 0.1746, 0.2295, 0.7856], ["O", 0.6309, 0.371, 0.7431], ["O", 0.1566, 0.1822, 0.6623], ["O", 0.8274, 0.5777, 0.892], ["O", 0.6824, 0.8295, 0.6018], ["Si", 0.0266, 0.7356, 0.9422], ["O", 0.708, 0.703, 0.699], ["O", 0.1322, 0.7837, 0.6035], ["O", 0.2966, 0.5233, 0.6577], ["O", 0.6649, 0.1752, 0.8106], ["O", 0.3888, 0.2243, 0.8097], ["O", 0.3477, 0.6284, 0.8533], ["O", 0.0034, 0.0165, 0.9637], ["O", 0.6528, 0.6845, 0.6456], ["Si", 0.8333, 0.0546, 0.735], ["Zn", 0.8236, 0.3223, 0.9478], ["Zn", 0.7403, 0.8879, 0.8823], ["O", 0.4549, 0.3857, 0.6623], ["O", 0.8099, 0.051, 0.9071], ["Si", 0.1546, 0.5259, 0.6656], ["Si", 0.5986, 0.4718, 0.7635], ["Zn", 0.4751, 0.1726, 0.7347], ["Zn", 0.2018, 0.1253, 0.7037], ["Zn", 0.3415, 0.5079, 0.6215], ["O", 0.0344, 0.4455, 0.74], ["O", 0.9808, 0.8134, 0.9199], ["O", 0.2923, 0.6332, 0.7805], ["O", 0.0744, 0.4598, 0.8642], ["Si", 0.1532, 0.6539, 0.6141], ["O", 0.2324, 0.3045, 0.7151], ["Zn", 0.0087, 0.7794, 0.6931], ["O", 0.4549, 0.9813, 0.8659], ["O", 0.8966, 0.649, 0.9628], ["Zn", 0.8275, 0.0062, 0.6202]]}, "definitions": "The barrier for holes is the channel's valence edge less the insulator's, and that for electrons is the insulator's conduction edge less the channel's. By our own rule, the glass's valence edge passes over one filled level for every 20 anions, which in oxides usually puts it 0.2 to 0.7 eV under the highest, and with nitrogen can put it further. Its conduction edge passes over up to as many empty levels that are spread over fewer than ten atoms.", "run_times": ["r²SCAN and HSE06 on the channel's crystal (4 atoms): 11 s on 16 vCPUs (Intel Xeon).", "melt, quench and vibrations of the glass with PET-MAD, 6 runs (127 atoms): 2,845 to 3,026 s each on 4 vCPUs (AMD EPYC).", "r²SCAN relaxation of the glass in the DFT code, 6 runs (127 atoms): 466 to 552 s each on 16 vCPUs (AMD EPYC, Intel Xeon).", "levels of the glass in the DFT code, once with HSE06 and twice with dielectric-dependent PBE0, 6 runs (127 atoms): 373 to 699 s each on 16 vCPUs (AMD EPYC).", "melt and quench of the insulator on the channel with PET-MAD, 10 runs (309 atoms): 1,038 to 3,419 s each on 16 vCPUs (AMD EPYC, Intel Xeon).", "r²SCAN relaxation of the stack in the DFT code, 10 runs (399 atoms): 291 to 876 s each on 16 vCPUs (AMD EPYC, Intel Xeon)."]}